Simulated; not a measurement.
{"formula": "Pd3As2S8", "space_group": "P-3m1", "property": "spin–orbit splittings at the band edges", "method": {"name": "r²SCAN with spin–orbit coupling", "program": "dft", "known_error": "In our tests on 11 semiconductors with no atom heavier than tellurium, r²SCAN's split-off energies were typically 5% under the measured ones (in Carrier and Wei, arXiv:cond-mat/0403409), while its gaps are usually too narrow, and its spin splittings have had only one test against measurement (Sakano et al., arXiv:1205.3005)."}, "notes": ["The bands, and so the gap, were made self-consistent with spin–orbit coupling, with no atom moved.", "The crystal has an inversion, which with time reversal keeps every level twofold, so no band's spins are split.", "Coordinates of k are in the reciprocal axes of the conventional cell.", "The remaining notes are on the crystal's structure and ground state.", "The gap in r²SCAN+rVV10 is typically 20 to 30% too narrow, by our tests."], "structure": {"cell": {"a": 6.901, "c": 7.436}, "sites": [["Pd", "3e", 0.5, 0, 0], ["As", "2d", "1/3", "2/3", 0.3429], ["S", "2d", "1/3", "2/3", 0.6177], ["S", "6i", 0.1751, 0.8249, 0.1769]], "relaxed_in": "r²SCAN+rVV10", "starting_structure": "a calculated one from the Open Quantum Materials Database"}, "values": {"r²SCAN_gap_without_the_coupling_eV": 1.32, "r²SCAN_gap_with_the_coupling_eV": 1.24, "valence_top_at": "A", "conduction_bottom_at": "near k = (0, 0, 0.29)", "valence_spin_splitting_meV": 0, "valence_spin_splitting_coefficient_α_eV_Å": 0, "conduction_spin_splitting_meV": 0, "conduction_spin_splitting_coefficient_α_eV_Å": 0}, "ground_state": {"method": "r²SCAN+rVV10", "program": "dft", "energy_above_hull_meV_per_atom": 91, "magnetic_order": "none"}, "notes_on_the_results": {"notes": ["Without the coupling, neither edge is a threefold level that lies clear of the other bands, so no split-off energy is given."]}, "run_times": {"this_property": ["r²SCAN single point, 2 runs (13 atoms): 9 s (36 k-points) and 15 s (144 k-points) on 4 vCPUs (AMD EPYC).", "r²SCAN single point with band energies, 2 runs (13 atoms, 36 k-points): 17 s (bands at 40 k-points) and 17 s (bands at 25 k-points) on 4 vCPUs (AMD EPYC).", "r²SCAN+SOC single point with band energies (13 atoms, 36 k-points, with a search for the band edges over many further k-points): 10 s on 16 vCPUs (AMD EPYC).", "Together these used 6.5 vCPU-minutes."]}}